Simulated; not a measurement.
{"formula": "Rb3USn2S6", "space_group": "C2/m", "property": "effective masses", "method": {"name": "r²SCAN+rVV10 without spin–orbit coupling or phonons, as the bare bands' conductivity masses, averaged over each edge's carriers at 300 K", "program": "The DFT code and BoltzTraP2 26.3.1"}, "notes": ["A carrier's mass is the harmonic mean over directions.", "The distance to the next band is the least at one k-point, among the states within 0.1 eV of the edge.", "The masses are averaged over magnetic domains.", "The moments are held in their order, which a real crystal may have lost at 300 K. Another order, even of nearly the same energy, can halve or double a heavy mass.", "Values are capped at 50 mₑ. A heavier mass is only rough, and the interpolation's noise can make it far too light.", "In reality an actinide's 5f bands are much changed by spin–orbit coupling and by correlation, which are left out, so the figures for any edge that is made of them are only a rough guide.", "The remaining notes are on the crystal's structure and ground state.", "A partly filled 5f shell has several states in r²SCAN, and a calculation can end in one that is up to 0.1 eV per atom above the lowest, with another gap and another ranking of the magnetic orders.", "The ground state's moments on uranium are the spins alone, without the orbital moments that spin–orbit coupling brings. The real moments on uranium, and their order, may be quite different, or they may vanish.", "r²SCAN puts the filled 5f levels of uranium too high and the empty ones too low, so the real gap may be much wider than r²SCAN's.", "With spin–orbit coupling a gap in r²SCAN+rVV10 is usually too narrow, so it needn't be nearer the real one than the gap without.", "r²SCAN+rVV10 can choose the wrong magnetic order, or give one to a crystal that really has none."], "caution": "Some of these results are doubtful; see the notes after them.", "structure": {"cell": {"a": 7.264, "b": 12.543, "c": 7.78, "beta": 107.93}, "sites": [["Rb", "2a", 0, 0, 0], ["Rb", "4g", 0, 0.3232, 0], ["U", "2d", 0, 0.5, 0.5], ["Sn", "4h", 0, 0.1653, 0.5], ["S", "4i", 0.2593, 0, 0.6965], ["S", "8j", 0.2176, 0.3462, 0.6922]], "relaxed_in": "r²SCAN+rVV10", "starting_structure": "a calculated one from the Alexandria database"}, "values": {"electron_mass_mₑ": 12, "electron_masses_by_direction_mₑ": {"along b": 6.1, "along a": 14, "normal to the ab plane": "over 50"}, "electron_density_of_states_mass_mₑ": 12, "effective_density_of_conduction_states_at_300_K_per_cm3": 1.1e+21, "distance_to_the_next_conduction_band_of_its_spin_eV": 0.0, "hole_mass_mₑ": 0.98, "hole_masses_by_direction_mₑ": {"along a": 0.63, "along b": 0.68, "normal to the ab plane": "over 50"}, "hole_density_of_states_mass_mₑ": 2.4, "effective_density_of_valence_states_at_300_K_per_cm3": 9.1e+19, "distance_to_the_next_valence_band_of_its_spin_eV": 0.12}, "ground_state": {"method": "r²SCAN+rVV10", "program": "dft", "energy_above_hull_meV_per_atom": 5, "magnetic_order": "antiferromagnetic"}, "notes_on_the_results": {"notes": ["Electrons: 6.14 mₑ along b, 14.1 along a and 89 normal to the ab plane, with a harmonic mean of 12.2. Their density-of-states mass, with all bands and valleys, is 12.2 mₑ. At the edge's own wavevector, the next band of its spin lies 0.08 eV higher. Among the states within 0.1 eV of the edge, that vertical distance falls to zero.", "Holes: 0.63 mₑ along a, 0.68 along b and 55 normal to the ab plane, with a harmonic mean of 0.98. Their density-of-states mass, with all bands and valleys, is 2.35 mₑ. At the edge's own wavevector, the next band of its spin lies 0.18 eV lower. Among the states within 0.1 eV of the edge, that vertical distance falls to about 0.12 eV.", "The magnetic cell is twice as large as the crystal's primitive cell. That folds the bands, so the next band can be the same one, brought from another wavevector."], "on_the_method": {"known_error": "We have no test on magnets or on bands as narrow as its electrons', whose masses depend strongly on the functional, and whose real carriers often hop as small polarons."}}, "run_times": {"this_property": ["r²SCAN+rVV10 single point with band energies, 6 runs (24 atoms, 90 k-points, spin-polarised): from 36 s (bands at 46 k-points) to 2.9 min (bands at 320 k-points) on 16 vCPUs, summing to 10 min.", "BoltzTraP2, band interpolation and Boltzmann transport (24 atoms, 24 bands, 571 irreducible k-points): 8 s on 4 vCPUs (Intel Xeon).", "Together these used 2.7 vCPU-hours."]}}